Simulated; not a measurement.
{"formula": "C10H17Br2N3", "space_group": "P2_1", "property": "effective masses", "method": {"name": "r²SCAN+rVV10 without spin–orbit coupling or phonons, as the bare bands' conductivity masses, averaged over each edge's carriers at 300 K", "program": "The DFT code and BoltzTraP2 26.3.1"}, "notes": ["A carrier's mass is the harmonic mean over directions.", "The distance to the next band is the least at one k-point, among the states within 0.1 eV of the edge.", "Values are capped at 50 mₑ. A heavier mass is only rough, and the interpolation's noise can make it far too light.", "Coordinates of k are in the reciprocal axes of the conventional cell.", "The remaining notes are on the crystal's structure and ground state.", "In a crystal of molecules, the gap in r²SCAN+rVV10 was typically 35 to 45% narrower than by G₀W₀ in our tests."], "caution": "Some of these results are doubtful; see the notes after them.", "structure": {"cell": {"a": 10.422, "b": 6.007, "c": 10.599, "beta": 107.21}, "sites": [["C", "2a", 0.0073, -0.024, 0.1161], ["C", "2a", 0.0329, 0.1727, 0.1914], ["C", "2a", 0.0718, 0.7774, 0.7816], ["C", "2a", 0.12, 0.3918, 0.9256], ["C", "2a", 0.2266, 0.5, 0.8936], ["C", "2a", 0.2792, 0.7717, 0.4376], ["C", "2a", 0.307, 0.8238, 0.7949], ["C", "2a", 0.3397, 0.7518, 0.6708], ["C", "2a", 0.3993, 0.9276, 0.487], ["C", "2a", 0.4452, 0.9019, 0.6389], ["H", "2a", 0.0613, 0.9311, 0.7258], ["H", "2a", 0.0895, 0.8919, 0.0925], ["H", "2a", 0.1331, 0.2412, 0.2273], ["H", "2a", 0.1446, 0.2399, 0.9827], ["H", "2a", 0.1571, 0.6313, 0.544], ["H", "2a", 0.1686, 0.915, 0.55], ["H", "2a", 0.2035, 0.8283, 0.3489], ["H", "2a", 0.2751, 0.9976, 0.7855], ["H", "2a", 0.3087, 0.6015, 0.4231], ["H", "2a", 0.3623, 0.2743, 0.9887], ["H", "2a", 0.3712, 0.5775, 0.6775], ["H", "2a", 0.3667, 0.0979, 0.4595], ["H", "2a", 0.397, 0.8118, 0.8793], ["H", "2a", 0.4292, 0.4658, 0.9016], ["H", "2a", 0.4493, 0.0636, 0.6873], ["H", "2a", 0.4769, 0.8871, 0.4408], ["H", "2a", 0.4564, 0.3244, 0.3226], ["N", "2a", 0.1995, 0.6947, 0.8243], ["N", "2a", 0.2207, 0.7667, 0.5501], ["N", "2a", 0.3495, 0.4147, 0.9318], ["Br", "2a", 0.1231, 0.2701, 0.5739], ["Br", "2a", 0.3614, 0.9659, 0.1334]], "relaxed_in": "r²SCAN+rVV10", "starting_structure": "a measured one from the Crystallography Open Database"}, "values": {"electron_mass_mₑ": 11, "electron_masses_by_direction_mₑ": {"along b": 4.0, "at 17° from a": "over 50", "at 17° from the normal to the ab plane": "over 50"}, "electron_density_of_states_mass_mₑ": 15, "effective_density_of_conduction_states_at_300_K_per_cm3": 1.5e+21, "conduction_bottom_at": "near k = (0.01, 0.43, 0.16)", "distance_to_the_next_conduction_band_eV": 0.0, "hole_mass_mₑ": 6.1, "hole_masses_by_direction_mₑ": {"at 2° from c": 2.9, "along b": 9.5, "at 2° from the normal to the bc plane": 24}, "hole_density_of_states_mass_mₑ": 6.0, "effective_density_of_valence_states_at_300_K_per_cm3": 3.7e+20, "valence_top_at": "zone-boundary point k = (0.5, 0, 0)", "distance_to_the_next_valence_band_eV": 0.03}, "ground_state": {"method": "r²SCAN+rVV10", "program": "dft", "energy_above_hull_meV_per_atom": 139, "magnetic_order": "none"}, "notes_on_the_results": {"notes": ["Electrons, whose edge lies at a point near k = (0.01, 0.43, 0.16): 3.97 mₑ along b, 89 at 17° from a and 180 at 17° from the normal to the ab plane, with a harmonic mean of 11.2. Their density-of-states mass, with all bands and valleys, is 15.2 mₑ. At the edge's own wavevector, the next band lies 0.02 eV higher. Among the states within 0.1 eV of the edge, that vertical distance falls to zero.", "A check of the slopes at some points suggests that the interpolation makes the electrons about 8% too light.", "The remaining notes are on the crystal's structure and ground state.", "Its volume ends 6% smaller than in the measured structure from which it began. The calculation leaves out thermal and zero-point expansion."], "on_the_method": {"known_error": "We have no test on crystals of molecules or on bands as narrow as its electrons' and holes', whose masses depend strongly on the functional, and whose real carriers often hop as small polarons."}}, "run_times": {"this_property": ["r²SCAN+rVV10 single point with band energies, 6 runs (64 atoms, 16 k-points): from 22 s (bands at 1 k-point) to 2.5 min (bands at 146 k-points) on 16 vCPUs (Intel Xeon), summing to 9.9 min.", "BoltzTraP2, band interpolation and Boltzmann transport (64 atoms, 11 bands, 332 irreducible k-points): 4 s on 4 vCPUs (AMD EPYC).", "Together these used 2.7 vCPU-hours."]}}